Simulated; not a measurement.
{"formula": "C18H16CdN14O2", "space_group": "P-1", "property": "orbital make-up of the electronic states", "method": {"name": "r²SCAN+rVV10, with Löwdin's projections of the states", "program": "our DFT code", "known_error": "In our tests on 61 crystals, our DFT code and VASP agreed within 0.05 eV on a centre and 1 point on a share nine times in ten, but another choice of orbitals often changes a share by 10 to 60% of itself, and typically moves a centre by 0.1 eV, or by 0.3 for an early metal's d and 0.7 for a metal's p."}, "notes": ["Our DFT code projects the states on free atoms' orbitals, made orthogonal by Löwdin's method, and our own script averages over energy, so counts and shares are approximate.", "A shell's centre is the mean energy of the middle 80% of its filled states, over all its element's atoms, and its marks are the means around their 10% and 90% points. Its count includes its share of the bonds, so a formally empty shell has one too.", "What a shell has below the lowest energy that is counted, as in the 2s bands of N, O and F, is left out, so its count can be short.", "In our tests against measurement (in arXiv:1505.05245 and arXiv:2007.11150), r²SCAN put the d states of Zn and Cd 1.6 to 3.2 eV too high.", "Energies are from the valence-band top, and states are counted down to −12 eV, or −17 for Cd 4d. A shell may have gaps between its marks, so its centre is a mean and needn't be a level. Weight in a distant band can pull a mark far out, and the centre too.", "The shares of the highest filled and the lowest empty state are means over any states that are degenerate with them. Those within 0.3 eV can differ, since a flatter band nearby can outweigh that state.", "The rest of the states lies in shells that aren't named, such as most elements' outer s, or in no orbital, as between the atoms. Most metals' empty p shells aren't projected on, so their neighbours' counts and shares take in part of that weight.", "The remaining notes are on the crystal's structure and ground state.", "The gap in r²SCAN+rVV10 is typically 20 to 30% too narrow, by our tests."], "values": {"filled_shells": {"Cd 4d": {"electrons_per_atom": 10.0, "centre_eV": -6.38, "lower_mark_eV": -7.1, "upper_mark_eV": -4.5}, "C 2p": {"electrons_per_atom": 2.7, "centre_eV": -4.99, "lower_mark_eV": -9.8, "upper_mark_eV": -1.0}, "O 2p": {"electrons_per_atom": 5.1, "centre_eV": -3.98, "lower_mark_eV": -7.6, "upper_mark_eV": -1.4}, "N 2p": {"electrons_per_atom": 3.3, "centre_eV": -4.22, "lower_mark_eV": -9.9, "upper_mark_eV": -1.2}, "H 1s": {"electrons_per_atom": 0.6, "centre_eV": -6.36, "lower_mark_eV": -9.9, "upper_mark_eV": -3.5}}, "shares_within_0.3_eV_of_the_valence_band_top_percent": {"C 2p": 65, "N 2p": 34, "the rest": 1}, "shares_within_0.3_eV_of_the_conduction_band_bottom_percent": {"C 2p": 70, "N 2p": 25, "the rest": 4}, "shares_of_the_highest_filled_state_percent": {"C 2p": 64, "N 2p": 35, "the rest": 1}, "shares_of_the_lowest_empty_state_percent": {"C 2p": 71, "N 2p": 25, "the rest": 4}}, "structure": {"cell": {"a": 7.392, "b": 7.698, "c": 9.393, "alpha": 98.61, "beta": 96.7, "gamma": 110.81}, "sites": [["Cd", "1a", 0, 0, 0], ["C", "2i", 0.0847, 0.0938, 0.3522], ["C", "2i", 0.1171, 0.3548, 0.2907], ["C", "2i", 0.2584, 0.7248, 0.5078], ["C", "2i", 0.2788, 0.5603, 0.5379], ["C", "2i", 0.356, 0.8949, 0.6079], ["C", "2i", 0.3914, 0.5633, 0.6685], ["C", "2i", 0.4103, 0.9176, 0.1623], ["C", "2i", 0.4749, 0.9018, 0.7376], ["C", "2i", 0.4883, 0.7339, 0.7674], ["O", "2i", 0.1941, 0.2529, 0.9046], ["N", "2i", 0.0521, 0.1705, 0.2356], ["N", "2i", 0.166, 0.2191, 0.4756], ["N", "2i", 0.1809, 0.7011, 0.0012], ["N", "2i", 0.1863, 0.3864, 0.4349], ["N", "2i", 0.2453, 0.884, 0.0669], ["N", "2i", 0.3016, 0.6277, 0.0534], ["N", "2i", 0.4481, 0.7594, 0.1555], ["H", "2i", 0.0421, 0.943, 0.3447], ["H", "2i", 0.1174, 0.4623, 0.2291], ["H", "2i", 0.1668, 0.7202, 0.4072], ["H", "2i", 0.2324, 0.3843, 0.9598], ["H", "2i", 0.3137, 0.247, 0.8715], ["H", "2i", 0.3425, 0.0241, 0.5849], ["H", "2i", 0.4037, 0.4336, 0.6909], ["H", "2i", 0.4241, 0.2632, 0.1308]], "relaxed_in": "r²SCAN+rVV10", "starting_structure": "a measured one from the Crystallography Open Database"}, "ground_state": {"method": "r²SCAN+rVV10", "program": "our DFT code", "energy_above_hull_meV_per_atom": 229, "magnetic_order": "none"}, "run_times": {"this_property": ["Our DFT code, r²SCAN+rVV10 single point with density of states (51 atoms, 48 k-points, 384-point k-mesh for the density of states): 1.8 min on 16 vCPUs (AMD EPYC)."]}}